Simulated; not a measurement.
{"molecule": "ScCl2(OEt)", "what": "How dichloro(ethoxo)scandium ionises, takes up an electron and breaks into ions, in the gas", "formula": "C2H5Cl2OSc", "ligands": {"OEt": "ethoxo"}, "about": "Each species is calculated as one molecule in vacuum, in its lowest form found. Molecules are chosen to fill series, and some have never been made.", "series": ["The ions of MCl2(OEt), in the gas", "The ions of ScCl2X, in the gas", "The ions of ScCl₃₋ₙ(OEt)ₙ, in the gas", "Ions by the loss of Cl from MCl2(OEt), in the gas", "Ions by the loss of Cl from ScCl2X, in the gas", "Ions by the loss of OEt from MCl2(OEt), in the gas", "Ions by the loss of X from ScCl2X, in the gas"], "method": {"program": "PySCF 2.15.1, with density fitting. Our own code converges most of its orbitals, by direct minimisation, moves the atoms, and does some of its sums in a faster order.", "structures": "Relaxed in ωB97X-D3(BJ) and def2-TZVP (def2-SVP on C and H past 12 atoms), with core potentials beyond Kr, and with diffuse s and p functions for an anion. Differences of its forces gave the harmonic vibrations. Hirshfeld's charges and spins rest on spherical, spin-restricted Hartree–Fock atoms in their ground configurations, with fractional fillings.", "search": "A neutral's shapes, conformers and spins were searched with the learned potential OrbMol-v2, and then with DFT. Each ion was relaxed in its likely spins, first in def2-SVP, from the neutral's structure, from forms that the potential proposed and, with up to 8 atoms, from stretched and bent ones. It's the lowest form that any start reached, even if its bonds changed. Other isomers weren't searched for, and may lie lower.", "energies": "Differences of single points on those structures, with all electrons and scalar relativity (X2C), in x2c-TZVPPall with diffuse s, p and d functions (on H, x2c-TZVPall with a diffuse s). Each electronic state is the lowest found in ωB97X-D3(BJ), and the other methods start from it. Open shells are unrestricted, and so is a singlet where that was found to lower it. The main method is ωB97M-V, whose VV10 term is added after convergence, and B2GP-PLYP is a double hybrid. Each species has the spin that is lowest in ωB97M-V, unless all three other functionals put another lower. PBE0, and r²SCAN more so, tend to spread a hole or an extra electron too widely, which makes such ions too stable. An anion counts only if it holds its electron, in ωB97M-V and at its own structure, since the energy of one that doesn't depends on the basis.", "CCSD(T)": "On BHandHLYP's determinant of the same state, in x2c-QZVPPall with diffuse s to f functions (on H, x2c-TZVPPall with diffuse s and p). The empty orbitals are cut to the natural ones with fillings over about 10⁻⁴, and MP2 adds the rest. The valence is correlated, with the outer core of groups 1 to 12 and the filled d shell of groups 13 and 14. It isn't extrapolated to a complete basis.", "shared_terms": "Every method's value includes the same spin–orbit shift, from two-component X2C with Boettger's screening, in a split-valence basis, with 30% exact and 70% non-collinear Slater exchange, whose spin part is scaled where a transition metal's spin would otherwise change. In tests that scaling itself lowered a state by up to 0.14 eV (2% of an ionisation energy), and which states had it isn't recorded. The shift can also miss much of a degenerate level's lowering, which matters most in small radicals of heavy metals. Adiabatic values and thresholds are for 0 K, with the same unscaled zero-point energies. Vertical ones have none. An affinity is positive where the anion lies below the neutral.", "neutrals_whose_search_was_refined_in_PBE0-D3(BJ)_in_dft": ["ScCl2(OEt)", "ScCl2", "OEt"]}, "checks_against_measurements": ["On 24 measured vertical ionisation energies of transition metals' compounds (d⁰ and d¹⁰ halides and oxides, metallocenes and two carbonyls), ωB97M-V is off by a mean of 0.22 eV (2.3%), which passes the limit of 5% that was set beforehand, as do its trends. It had no case like this one, so this counts as unchecked.", "On 23 measured adiabatic ionisation energies of transition metals' compounds (small oxides, carbonyls, Cp compounds and three monofluorides), ωB97M-V is off by a mean of 0.22 eV (2.9%), which passes the limit of 5% that was set beforehand, as do its trends. It had no case like this one, so this counts as unchecked.", "On 36 measured adiabatic electron affinities of transition metals' compounds (mostly oxides and carbonyls, with only two halides), ωB97M-V is off by a mean of 0.20 eV (9.8%), which passes the limit of 12% that was set beforehand, as do its trends. It had no case like this one, so this counts as unchecked.", "On 14 measured vertical detachment energies (two thirds of them of metal halides' closed-shell anions), ωB97M-V is off by a mean of 0.13 eV (2.7%), but that is too few to judge. It gave no value for 1 more. Its mean signed error is -2.0%, and its largest is 0.22 eV. Its differences between related molecules are 17% off, and 5 of the 5 that are clearly not zero have the right sign. The other methods' mean errors are PBE0-D3(BJ) 11.1% on 14, r²SCAN-D4 15.0% on 14, B2GP-PLYP-D3(BJ) 5.4% on 14, CCSD(T) 1.2% on 14.", "On 16 measured thresholds of dissociative ionisation (of halomethanes, three hydrides and three carbonyls), ωB97M-V is off by a mean of 0.25 eV (2.1%), which passes the limit of 3% that was set beforehand, as do its trends. It had no case like this one, so this counts as unchecked.", "Vertical affinities and the other thresholds have no check of their own."], "check_of_the_search": "120 of these molecules, of up to 25 atoms, were drawn at random and calculated again from other starts, with twice the search. Of 63 main-group ones, 59 kept their ionisation energies and adiabatic affinity within 0.05 eV (about 0.5% of an ionisation energy), and in 1 a value changed by over 0.2 eV or only one search found the ion. Of 57 with a transition metal, 54 kept their ionisation energies and adiabatic affinity within 0.05 eV (about 0.5% of an ionisation energy), and in none a value changed by over 0.2 eV or only one search found the ion.", "check_in_a_second_code": "Psi4 1.11 repeated ωB97M-V's single points for 56 small molecules drawn at random, from its own first guess and with no search for the electronic state. Of 99 adiabatic ionisation energies and affinities, 88 agree within 0.02 eV (about 0.2% of an ionisation energy, or 1% of an affinity), and 9 differ by over 0.1 eV. In 8 of those Psi4's total energies are the higher, as they would be if it stopped in a higher state. The median difference is 0.3 meV. ", "doubts": ["Some of these results are doubtful; see the notes after them."], "ionisation": {"vertical_ionisation_energy": {"eV": {"ωB97M-V": 10.67, "PBE0-D3(BJ)": 10.21, "r²SCAN-D4": 9.87, "B2GP-PLYP-D3(BJ)": 10.83, "CCSD(T)": 10.87}, "agreement": "They agree on its sign, and span 1.00 eV (9% of ωB97M-V's).", "of_which_eV": {"spin–orbit": 0.0}}, "adiabatic_ionisation_energy": {"eV": {"ωB97M-V": 9.84, "PBE0-D3(BJ)": 9.65, "r²SCAN-D4": 9.5, "B2GP-PLYP-D3(BJ)": 10.01, "CCSD(T)": 10.07}, "agreement": "They agree on its sign, and span 0.57 eV (6% of ωB97M-V's).", "of_which_eV": {"zero-point": -0.11, "spin–orbit": 0.0}}, "the_ion's_relaxation_from_the_neutral's_structure_in_ωB97M-V_eV": -0.72, "the_orbital_that_is_emptied_in_ωB97M-V": {"percent_on": {"O 2p": 56, "Cl 3p": 18, "H 1s": 14, "C 2p": 9}, "rms_radius_Å": 2.0, "without_that_electron_it_is_a": "doublet"}}, "attachment": {"vertical_electron_affinity": {"eV": {"ωB97M-V": 0.94, "PBE0-D3(BJ)": 1.0, "r²SCAN-D4": 1.02, "B2GP-PLYP-D3(BJ)": 0.89, "CCSD(T)": 0.9}, "agreement": "They agree on its sign, and span 0.13 eV (14% of ωB97M-V's).", "of_which_eV": {"spin–orbit": 0.0}}, "adiabatic_electron_affinity": {"eV": {"ωB97M-V": 1.24, "PBE0-D3(BJ)": 1.23, "r²SCAN-D4": 1.25, "B2GP-PLYP-D3(BJ)": 1.12, "CCSD(T)": 1.1}, "agreement": "They agree on its sign, and span 0.15 eV (12% of ωB97M-V's).", "of_which_eV": {"zero-point": 0.05, "spin–orbit": 0.0}}, "anion's_vertical_detachment_energy": {"eV": {"ωB97M-V": 1.48, "PBE0-D3(BJ)": 1.49, "r²SCAN-D4": 1.47, "B2GP-PLYP-D3(BJ)": 1.36, "CCSD(T)": 1.36}, "agreement": "They agree on its sign, and span 0.13 eV (9% of ωB97M-V's).", "of_which_eV": {"spin–orbit": 0.0}}, "the_ion's_relaxation_from_the_neutral's_structure_in_ωB97M-V_eV": -0.26, "the_extra_electron's_orbital_in_the_relaxed_anion_in_ωB97M-V": {"percent_on": {"Sc 3d": 56, "Sc 4s": 30, "beyond the free atoms' filled and partly filled shells": 15}, "rms_radius_Å": 1.7, "without_that_electron_it_is_a": "singlet"}}, "breaking": {"a_threshold_is": "The least energy that an electron has to bring, for two parts at rest in their lowest forms. An ion can appear later than that, since no barrier or rate of breaking is calculated, and attachment happens only at the molecule's resonances, which aren't calculated either. A negative threshold means that the step gives out energy. To break a bond into neutrals or an ion pair, an electron usually has to excite the molecule first, which can take several eV more than the energy given. Only the breaks that are listed were calculated, and another, such as one within a ligand or the loss of H2 or HX, may need less.", "breaks": [{"parts": [{"species": "ScCl(OEt)", "name": "chloro(ethoxo)scandium", "spins": {"ScCl(OEt)": "doublet", "ScCl(OEt)⁺": "singlet", "ScCl(OEt)⁻": "singlet"}, "in_ωB97M-V_eV": {"adiabatic ionisation energy": 6.28, "adiabatic electron affinity": 1.01}}, {"species": "Cl", "name": "chlorine atom", "spins": {"Cl": "doublet", "Cl⁺": "triplet", "Cl⁻": "singlet"}, "in_ωB97M-V_eV": {"adiabatic ionisation energy": 12.99, "adiabatic electron affinity": 3.59}}], "thresholds": [{"bond dissociation energy at 0 K": "ScCl2(OEt) → ScCl(OEt) + Cl", "eV": {"ωB97M-V": 5.23, "PBE0-D3(BJ)": 5.19, "r²SCAN-D4": 5.29, "B2GP-PLYP-D3(BJ)": 5.27, "CCSD(T)": 5.32}, "agreement": "They agree on its sign, and span 0.13 eV (2% of ωB97M-V's).", "of_which_eV": {"zero-point": -0.05, "spin–orbit": -0.04}}, {"dissociative ionisation": "e⁻ + ScCl2(OEt) → ScCl(OEt)⁺ + Cl + 2 e⁻", "eV": {"ωB97M-V": 11.52, "PBE0-D3(BJ)": 11.45, "r²SCAN-D4": 11.44, "B2GP-PLYP-D3(BJ)": 11.55, "CCSD(T)": 11.61}, "agreement": "They agree on its sign, and span 0.17 eV (1% of ωB97M-V's).", "of_which_eV": {"zero-point": -0.02, "spin–orbit": -0.04}, "dissociation_energy_of_ScCl2(OEt)⁺_into_these_in_ωB97M-V_eV": 1.68}, {"dissociative ionisation": "e⁻ + ScCl2(OEt) → ScCl(OEt) + Cl⁺ + 2 e⁻", "eV": {"ωB97M-V": 18.22, "PBE0-D3(BJ)": 18.17, "r²SCAN-D4": 18.32, "B2GP-PLYP-D3(BJ)": 18.16, "CCSD(T)": 18.22}, "agreement": "They agree on its sign, and span 0.16 eV (1% of ωB97M-V's).", "of_which_eV": {"zero-point": -0.05, "spin–orbit": -0.01}, "dissociation_energy_of_ScCl2(OEt)⁺_into_these_in_ωB97M-V_eV": 8.38}, {"dissociative attachment": "e⁻ + ScCl2(OEt) → ScCl(OEt)⁻ + Cl", "eV": {"ωB97M-V": 4.23, "PBE0-D3(BJ)": 4.33, "r²SCAN-D4": 4.37, "B2GP-PLYP-D3(BJ)": 4.3, "CCSD(T)": 4.21}, "agreement": "They agree on its sign, and span 0.16 eV (4% of ωB97M-V's).", "of_which_eV": {"zero-point": -0.07, "spin–orbit": -0.04}, "dissociation_energy_of_ScCl2(OEt)⁻_into_these_in_ωB97M-V_eV": 5.47}, {"dissociative attachment": "e⁻ + ScCl2(OEt) → ScCl(OEt) + Cl⁻", "eV": {"ωB97M-V": 1.65, "PBE0-D3(BJ)": 1.67, "r²SCAN-D4": 1.72, "B2GP-PLYP-D3(BJ)": 1.76, "CCSD(T)": 1.79}, "agreement": "They agree on its sign, and span 0.14 eV (8% of ωB97M-V's).", "of_which_eV": {"zero-point": -0.05, "spin–orbit": 0.0}, "dissociation_energy_of_ScCl2(OEt)⁻_into_these_in_ωB97M-V_eV": 2.89}, {"ion pair": "e⁻ + ScCl2(OEt) → ScCl(OEt)⁺ + Cl⁻ + e⁻", "eV": {"ωB97M-V": 7.93, "PBE0-D3(BJ)": 7.93, "r²SCAN-D4": 7.87, "B2GP-PLYP-D3(BJ)": 8.04, "CCSD(T)": 8.08}, "agreement": "They agree on its sign, and span 0.21 eV (3% of ωB97M-V's).", "of_which_eV": {"zero-point": -0.02, "spin–orbit": 0.0}}]}, {"parts": [{"species": "ScCl2", "name": "scandium dichloride", "spins": {"ScCl2": "doublet", "ScCl2⁺": "singlet", "ScCl2⁻": "singlet"}, "in_ωB97M-V_eV": {"adiabatic ionisation energy": 7.17, "adiabatic electron affinity": 1.57}}, {"species": "OEt", "name": "ethoxyl radical", "spins": {"OEt": "doublet", "OEt⁺": "singlet", "OEt⁻": "singlet"}, "in_ωB97M-V_eV": {"adiabatic ionisation energy, to OEt⁺ (rearranged)": 6.28, "adiabatic electron affinity": 1.55}, "notes": ["OEt⁺ has 1 stretched or broken C–H bond (1.89 Å) and 1 new O–H contact at a bonding distance (0.98 Å).", "In the search's def2-SVP, the lowest form with the neutral's bonds is a triplet 3.9 eV higher, which may not be a minimum."]}], "thresholds": [{"bond dissociation energy at 0 K": "ScCl2(OEt) → ScCl2 + OEt", "eV": {"ωB97M-V": 4.96, "PBE0-D3(BJ)": 4.96, "r²SCAN-D4": 4.97, "B2GP-PLYP-D3(BJ)": 5.31, "CCSD(T)": 5.53}, "agreement": "They agree on its sign, and span 0.57 eV (11% of ωB97M-V's).", "of_which_eV": {"zero-point": -0.18, "spin–orbit": 0.0}}, {"dissociative ionisation": "e⁻ + ScCl2(OEt) → ScCl2⁺ + OEt + 2 e⁻", "eV": {"ωB97M-V": 12.13, "PBE0-D3(BJ)": 11.98, "r²SCAN-D4": 11.91, "B2GP-PLYP-D3(BJ)": 12.32, "CCSD(T)": 12.45}, "agreement": "They agree on its sign, and span 0.54 eV (4% of ωB97M-V's).", "of_which_eV": {"zero-point": -0.16, "spin–orbit": 0.0}, "dissociation_energy_of_ScCl2(OEt)⁺_into_these_in_ωB97M-V_eV": 2.29}, {"dissociative ionisation": "e⁻ + ScCl2(OEt) → ScCl2 + OEt⁺ (rearranged) + 2 e⁻", "eV": {"ωB97M-V": 11.24, "PBE0-D3(BJ)": 11.37, "r²SCAN-D4": 11.41, "B2GP-PLYP-D3(BJ)": 11.6, "CCSD(T)": 11.84}, "agreement": "They agree on its sign, and span 0.60 eV (5% of ωB97M-V's).", "of_which_eV": {"zero-point": -0.06, "spin–orbit": 0.0}, "dissociation_energy_of_ScCl2(OEt)⁺_into_these_in_ωB97M-V_eV": 1.4}, {"dissociative attachment": "e⁻ + ScCl2(OEt) → ScCl2⁻ + OEt", "eV": {"ωB97M-V": 3.39, "PBE0-D3(BJ)": 3.46, "r²SCAN-D4": 3.53, "B2GP-PLYP-D3(BJ)": 3.68, "CCSD(T)": 3.77}, "agreement": "They agree on its sign, and span 0.38 eV (11% of ωB97M-V's).", "of_which_eV": {"zero-point": -0.19, "spin–orbit": 0.0}, "dissociation_energy_of_ScCl2(OEt)⁻_into_these_in_ωB97M-V_eV": 4.63}, {"dissociative attachment": "e⁻ + ScCl2(OEt) → ScCl2 + OEt⁻", "eV": {"ωB97M-V": 3.41, "PBE0-D3(BJ)": 3.5, "r²SCAN-D4": 3.48, "B2GP-PLYP-D3(BJ)": 3.7, "CCSD(T)": 3.87}, "agreement": "They agree on its sign, and span 0.46 eV (13% of ωB97M-V's).", "of_which_eV": {"zero-point": -0.17, "spin–orbit": 0.0}, "dissociation_energy_of_ScCl2(OEt)⁻_into_these_in_ωB97M-V_eV": 4.65}, {"ion pair": "e⁻ + ScCl2(OEt) → ScCl2⁻ + OEt⁺ (rearranged) + e⁻", "eV": {"ωB97M-V": 9.67, "PBE0-D3(BJ)": 9.87, "r²SCAN-D4": 9.97, "B2GP-PLYP-D3(BJ)": 9.97, "CCSD(T)": 10.08}, "agreement": "They agree on its sign, and span 0.41 eV (4% of ωB97M-V's).", "of_which_eV": {"zero-point": -0.07, "spin–orbit": 0.0}}]}], "notes": ["In ωB97M-V the lowest dissociative ionisation here is e⁻ + ScCl2(OEt) → ScCl2 + OEt⁺ (rearranged) + 2 e⁻, at 11.24 eV. Another is lower in B2GP-PLYP-D3(BJ) and CCSD(T).", "Of the thresholds given, the lowest whose ion keeps its own bonds is e⁻ + ScCl2(OEt) → ScCl(OEt)⁺ + Cl + 2 e⁻, at 11.52 eV.", "In ωB97M-V the lowest dissociative attachment here is e⁻ + ScCl2(OEt) → ScCl(OEt) + Cl⁻, at 1.65 eV. It's the lowest in the other methods too."]}, "structures": [{"species": "ScCl2(OEt)", "spin": "singlet", "in_ωB97X-D3(BJ)": {"parts": [{"part": "Sc", "count": 1, "Hirshfeld_charge_e": 0.74}, {"part": "Cl", "count": 2, "distances_Å": {"Sc–Cl": 2.304}, "Hirshfeld_charge_e": -0.28}, {"part": "OEt", "count": 1, "distances_Å": {"Sc–O": 1.819}, "Hirshfeld_charge_e": -0.19}], "angles_degrees": {"Cl–Sc–Cl": [123], "Cl–Sc–O": [118, 119]}, "zero_point_energy_eV": 1.99, "atoms_Å": "Sc 0.000 0.000 0.000; Cl 0.565 -0.253 2.219; Cl 1.438 0.898 -1.559; C -2.656 -2.182 -2.028; C -2.869 -1.050 -1.037; O -1.637 -0.568 -0.555; H -2.133 -3.015 -1.551; H -2.063 -1.839 -2.879; H -3.617 -2.547 -2.399; H -3.468 -1.391 -0.185; H -3.403 -0.221 -1.514"}}, {"species": "ScCl2(OEt)⁺", "spin": "doublet", "⟨S²⟩_in_ωB97M-V": 0.76, "starts_relaxed": {"by the learned potential": 26, "by DFT": 3}, "in_ωB97X-D3(BJ)": {"parts": [{"part": "Sc", "count": 1, "Hirshfeld_charge_e": 0.87, "Hirshfeld_spin": 0.01}, {"part": "Cl", "count": 2, "distances_Å": {"Sc–Cl": 2.218}, "Hirshfeld_charge_e": -0.14, "Hirshfeld_spin": 0.02}, {"part": "OEt", "count": 1, "distances_Å": {"Sc–O": 2.074}, "Hirshfeld_charge_e": 0.4, "Hirshfeld_spin": 0.96}], "angles_degrees": {"Cl–Sc–Cl": [120], "Cl–Sc–O": [106]}, "zero_point_energy_eV": 1.875, "atoms_Å": "Sc 0.000 0.000 0.000; Cl 0.422 -1.714 1.343; Cl 1.125 0.232 -1.897; C -2.029 -2.249 -1.824; C -2.746 -1.075 -1.215; O -1.998 -0.186 -0.525; H -1.532 -2.839 -1.049; H -1.284 -1.908 -2.548; H -2.740 -2.894 -2.342; H -3.590 -1.344 -0.526; H -3.358 -0.467 -1.930"}}, {"species": "ScCl2(OEt)⁻", "spin": "doublet", "⟨S²⟩_in_ωB97M-V": 0.75, "starts_relaxed": {"by the learned potential": 26, "by DFT": 3}, "in_ωB97X-D3(BJ)": {"parts": [{"part": "Sc", "count": 1, "Hirshfeld_charge_e": 0.22, "Hirshfeld_spin": 0.93}, {"part": "Cl", "count": 2, "distances_Å": {"Sc–Cl": 2.42}, "Hirshfeld_charge_e": -0.42, "Hirshfeld_spin": 0.02}, {"part": "OEt", "count": 1, "distances_Å": {"Sc–O": 1.917}, "Hirshfeld_charge_e": -0.39, "Hirshfeld_spin": 0.03}], "angles_degrees": {"Cl–Sc–Cl": [122], "Cl–Sc–O": [119, 120]}, "zero_point_energy_eV": 1.943, "atoms_Å": "Sc 0.000 0.000 0.000; Cl -0.053 1.104 2.153; Cl 1.898 0.199 -1.482; C -1.937 -2.615 -2.351; C -2.437 -1.921 -1.086; O -1.485 -1.080 -0.552; H -1.043 -3.205 -2.127; H -1.667 -1.871 -3.105; H -2.704 -3.280 -2.768; H -2.729 -2.690 -0.350; H -3.356 -1.359 -1.328"}}], "notes_on_the_results": {"doubts": ["ωB97M-V is 0.60 eV from CCSD(T) for e⁻ + ScCl2(OEt) → ScCl2 + OEt⁺ (rearranged) + 2 e⁻ (and over 0.35 eV for 4 more thresholds), so the main value is unsure.", "In the reference determinant of CCSD(T), ScCl(OEt)⁻ is a mixture of spins (⟨S²⟩ is 0.37, against 0.00 for a pure singlet), which makes CCSD(T) less sure.", "In the reference determinant of CCSD(T), ScCl2⁻ is a mixture of spins (⟨S²⟩ is 0.34, against 0.00 for a pure singlet), which makes CCSD(T) less sure.", "OEt keeps 1 imaginary mode, of up to 64i cm⁻¹, which pushing the atoms that way didn't remove."]}, "run_times": ["ωB97X-D3(BJ) relaxations of a neutral species, with its vibrations, and its single points in four functionals and with spin–orbit coupling, and its ions at that structure, its Hartree–Fock orbitals and its dipole in small fields, in PySCF (11 atoms): 762 s on 8 vCPUs (AMD EPYC).", "CCSD(T) in a quadruple-zeta basis, in PySCF, 12 runs (10 to 11 atoms): 148 to 4,964 s each on 16 vCPUs (AMD EPYC, Intel Xeon).", "search over the ions' shapes, conformers and spins, with the learned potential OrbMol-v2, 4 runs (3 to 11 atoms): 20 to 68 s each on 4 vCPUs (AMD EPYC, Intel Xeon).", "ωB97X-D3(BJ) relaxations of a cation, with its vibrations, and its single points in four functionals and with spin–orbit coupling, in PySCF (11 atoms): 1,194 s on 8 vCPUs (Intel Xeon).", "ωB97X-D3(BJ) relaxations of an anion, with its vibrations, and its single points in four functionals and with spin–orbit coupling, in PySCF (11 atoms): 936 s on 8 vCPUs (AMD EPYC).", "search over shapes, conformers and spins, with the learned potential OrbMol-v2 (10 atoms): 36 s on 4 vCPUs (AMD EPYC).", "ωB97X-D3(BJ) relaxations of a neutral species, with its vibrations, and its single points in four functionals and with spin–orbit coupling, and its ions at that structure, its Hartree–Fock orbitals and its dipole in small fields, in PySCF, 4 runs (1 to 10 atoms): 20 to 1,500 s each on 4 vCPUs (AMD EPYC).", "ωB97X-D3(BJ) relaxations of a cation, with its vibrations, and its single points in four functionals and with spin–orbit coupling, in PySCF, 4 runs (1 to 10 atoms): 14 to 619 s each on 4 vCPUs (AMD EPYC).", "ωB97X-D3(BJ) relaxations of an anion, with its vibrations, and its single points in four functionals and with spin–orbit coupling, in PySCF, 4 runs (1 to 10 atoms): 13 to 2,146 s each on 4 vCPUs (AMD EPYC).", "CCSD(T) in a quadruple-zeta basis, in PySCF, 6 runs (1 to 8 atoms): 6 to 244 s each on 4 vCPUs (AMD EPYC).", "CCSD(T) in a quadruple-zeta basis, in PySCF, 3 runs (3 atoms): 49 to 475 s each on 8 vCPUs (AMD EPYC)."]}